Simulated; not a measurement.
{"material": "amorphous SiO₂/largely crystalline HfO₂ with an oxide layer of 50% Y and 50% Zr", "family": "dipole layers between amorphous silica and largely crystalline hafnia", "design": {"dopant": "Y", "codopant": "Zr", "share": 50}, "added_cations_1e14_per_cm2": {"Y": 3.63, "Zr": 3.63}, "method": "Learned potentials made this structure. NEP89 quenched the two films, and PET-MAD relaxed them, and then, with every mass set to 25 u, melted the middle of the stack at 5000 K, held it at 3200 K for 4.5 ps, cooled it to 1400 K in 9 ps and then to 100 K, and relaxed it. r²SCAN at 500 eV (PAW, Γ point, dipole correction) then relaxed it for up to 12 steps, towards 0.12 eV/Å. Atoms tagged 0 stayed where the potentials put them, and those tagged 2 moved as one body. The undoped stacks' and crystalline oxides' values were calculated beforehand in the DFT code, with the same PAW files. A threshold shift is the vacuum step of a blank, which is the same stack with a layer of HfO₂, less this stack's.", "check_against_measurements": "This method missed its check: for six elements, differences between mean shifts were 0.32 V off, where 0.25 was allowed and predicting no change gives 0.44. That supports a large change's direction, and not its size. The other quantities are unchecked. Measured with Y alone, in other stacks: −0.14 V for 0.1 nm of its oxide, and −0.22 V for 0.7 nm (Zheng et al., IEEE Transactions on Electron Devices, 2022). No measured shift was compared for Zr.", "limits": "There is no silicon channel, gate metal or fixed charge, and the layer was put at the interface by hand. The potentials have no explicit long-range electrostatics. PET-MAD's energies favour large dipoles more than r²SCAN's do, so it probably exaggerates differences between layers. The slab's free faces can set its gap. The melt's height is fixed by an assumed volume for each oxide, which the added thickness mostly repeats.", "note": "This is one small glass. Its step scatters from glass to glass by 0.6 to 1.2 V, depending on the layer, so only the mean of many is a prediction. A state's shares are as the DFT code divides it among the atoms, and another division would give other shares.", "zero_of_the_shifts": "The blank only adds HfO₂ to HfO₂, which should shift nothing, yet its vacuum step lies 0.26 ± 0.05 V from that of the stack with no layer, for an unknown cause. So the zero of these shifts is unsure by about that much, and those from the blank were mostly more negative than the measured ones.", "threshold_shift_of_all_cells_V": {"mean": -0.286, "standard_error": 0.068, "cells": 128, "mean_from_the_stack_with_no_layer": -0.021}, "r2SCAN": {"vacuum_step_hafnia_less_silica_eV": -0.185, "slab_gap_eV": 4.166, "highest_filled_state_shares": {"O": 0.96, "Si": 0.0, "Hf": 0.04, "Zr": 0.0, "Y": 0.0}, "lowest_empty_state_shares": {"O": 0.32, "Si": 0.04, "Hf": 0.01, "Zr": 0.62, "Y": 0.01}, "threshold_shift_V": -1.374, "largest_force_left_eV_per_angstrom": 0.108, "dopants": {"Y": {"effective_coordination_number": 5.24, "oxygen_bond_angstrom": 2.254, "share_of_its_oxygens_on_Si": 0.47, "share_of_its_oxygens_on_Hf": 0.65}, "Zr": {"effective_coordination_number": 4.91, "oxygen_bond_angstrom": 2.06, "share_of_its_oxygens_on_Si": 0.47, "share_of_its_oxygens_on_Hf": 0.47}}, "Si_O_Si_bridges": 41, "oxygens_on_one_Si": 15, "O_O_bonds": 0}, "structure_from_the_learned_potentials": {"cell_angstrom": [10.5, 10.5, 29.0], "elements": "O O Si O O O O Si Si O O Si O O O Si O O Si Si Si O O Si O O O Si O O Si Si O O O O O Si Si O O O Si Si O O Si O O Si O O O O O O O O O Si O Si Si O O O O Si Si O O Si O Hf O Hf O Hf Hf O O Hf Hf O O O O Hf O O O O O O O Hf O Hf O Hf O Hf O O Hf O O Hf O O O Hf O Hf O O O O O Hf O O O Hf O O O O Hf Hf O Hf Hf Hf O O O Hf O O O O O Hf Zr Zr Y O O O Zr O O O O Y O O O Y Y O O O O Zr", "tags": "0111010001010011100100100000110011000100101011101110101000011010111101111122111211212222112221121111121221112222222211111211121212211212222112221111111111111111111111", "positions_angstrom": [[2.293, 9.936, 7.081], [6.018, 0.192, 10.623], [5.792, 4.512, 17.358], [2.993, 4.747, 11.162], [10.026, 10.475, 7.286], [5.436, 5.606, 10.586], [7.614, 9.796, 5.977], [3.198, 8.731, 6.487], [0.568, 2.601, 8.554], [3.934, 9.195, 11.197], [9.346, 1.275, 5.189], [5.558, 9.171, 11.176], [1.461, 1.271, 8.562], [9.196, 4.045, 5.321], [7.209, 5.417, 12.517], [6.444, 6.48, 9.658], [4.784, 0.667, 18.446], [6.15, 9.936, 8.133], [1.002, 10.329, 7.981], [9.009, 2.594, 14.031], [3.392, 6.002, 7.363], [3.493, 7.612, 7.64], [9.961, 2.354, 12.684], [0.441, 7.893, 5.686], [5.853, 1.203, 6.171], [0.282, 7.858, 7.328], [1.754, 5.787, 7.429], [6.083, 5.442, 6.628], [6.22, 8.012, 10.24], [3.931, 0.393, 9.039], [0.398, 6.431, 8.138], [9.341, 2.633, 6.11], [9.727, 5.796, 11.841], [3.466, 2.666, 10.33], [2.081, 8.043, 5.414], [0.166, 2.857, 7.012], [4.703, 9.292, 6.005], [2.993, 4.11, 9.621], [6.062, 10.117, 6.516], [10.09, 9.16, 5.105], [2.973, 7.801, 17.632], [6.029, 2.026, 8.632], [3.62, 3.205, 11.978], [9.2, 10.286, 5.881], [0.667, 9.575, 9.385], [1.528, 3.816, 9.037], [10.408, 9.963, 10.818], [9.614, 5.577, 7.543], [9.176, 0.573, 10.94], [8.337, 5.11, 11.381], [10.009, 2.564, 9.73], [6.267, 6.156, 8.071], [3.914, 1.481, 12.296], [4.55, 5.86, 6.162], [1.174, 0.136, 11.576], [10.116, 6.56, 5.175], [7.469, 5.895, 5.855], [5.995, 3.833, 6.632], [8.076, 2.392, 7.09], [5.513, 0.564, 9.098], [5.994, 9.365, 12.735], [9.087, 5.544, 5.966], [9.35, 2.219, 11.166], [3.85, 4.76, 8.333], [9.827, 8.51, 11.276], [1.406, 7.196, 12.127], [7.932, 5.946, 10.034], [0.104, 7.056, 11.247], [6.465, 2.39, 7.114], [8.293, 3.492, 11.158], [0.452, 6.617, 9.704], [5.629, 5.295, 12.189], [8.792, 1.829, 19.067], [8.233, 3.689, 19.298], [4.726, 0.47, 21.885], [8.218, 1.732, 23.464], [3.176, 1.878, 19.992], [1.021, 5.558, 19.783], [2.729, 3.224, 18.544], [6.464, 2.883, 23.893], [7.258, 8.009, 15.712], [8.201, 10.41, 19.224], [9.964, 4.318, 22.362], [6.447, 3.072, 20.113], [4.726, 5.72, 21.88], [9.971, 0.442, 23.838], [1.215, 0.476, 21.881], [4.72, 6.98, 23.461], [9.274, 3.741, 17.483], [5.645, 5.806, 16.338], [9.974, 8.133, 23.891], [8.222, 8.448, 22.078], [4.723, 8.447, 22.073], [1.505, 4.884, 17.875], [9.681, 10.44, 17.477], [4.719, 1.732, 23.464], [7.164, 0.324, 17.4], [4.232, 9.12, 18.478], [6.384, 0.065, 14.911], [5.186, 1.499, 20.197], [4.35, 9.726, 16.426], [1.216, 1.733, 23.463], [9.277, 4.073, 14.65], [1.215, 3.2, 22.072], [1.218, 6.983, 23.458], [10.148, 9.92, 20.022], [0.933, 2.927, 15.986], [2.59, 2.205, 15.008], [6.475, 0.442, 23.836], [4.718, 3.194, 22.069], [2.968, 5.69, 23.824], [9.971, 9.57, 22.365], [8.214, 5.726, 21.881], [2.967, 4.313, 22.359], [8.216, 3.199, 22.074], [1.21, 5.723, 21.878], [6.217, 3.021, 16.95], [2.682, 4.503, 20.192], [7.024, 5.116, 18.323], [10.407, 8.444, 17.952], [5.742, 7.9, 18.389], [2.968, 8.13, 23.89], [9.864, 4.484, 20.186], [5.432, 1.142, 16.568], [8.394, 8.477, 18.428], [6.469, 5.691, 23.837], [6.436, 10.264, 20.212], [6.468, 8.132, 23.895], [2.285, 9.192, 15.981], [6.474, 9.566, 22.367], [8.226, 0.475, 21.883], [1.518, 0.349, 19.716], [7.293, 7.052, 17.457], [6.467, 4.317, 22.364], [3.268, 7.671, 14.919], [9.966, 2.884, 23.891], [2.968, 0.441, 23.832], [8.22, 6.98, 23.465], [2.967, 2.882, 23.889], [2.097, 0.348, 14.9], [1.024, 2.047, 18.649], [1.221, 8.45, 22.067], [9.965, 5.692, 23.834], [2.972, 9.566, 22.364], [10.089, 1.922, 17.188], [2.988, 0.404, 10.796], [3.254, 6.015, 16.667], [3.434, 2.285, 16.838], [4.831, 6.319, 13.15], [3.095, 9.63, 20.202], [10.402, 4.944, 16.127], [1.617, 5.52, 15.225], [0.401, 8.54, 16.005], [7.501, 2.219, 13.472], [0.77, 7.396, 19.353], [5.401, 8.248, 14.607], [2.688, 3.501, 13.323], [4.309, 4.505, 18.03], [9.458, 6.51, 17.122], [8.344, 9.964, 15.779], [2.589, 5.984, 13.278], [9.263, 1.461, 15.207], [1.724, 9.926, 17.925], [5.148, 3.724, 12.345], [4.694, 1.906, 14.715], [5.859, 1.162, 13.301]]}, "structure_after_r2SCAN": {"cell_angstrom": [10.5, 10.5, 29.0], "elements": "O O Si O O O O Si Si O O Si O O O Si O O Si Si Si O O Si O O O Si O O Si Si O O O O O Si Si O O O Si Si O O Si O O Si O O O O O O O O O Si O Si Si O O O O Si Si O O Si O Hf O Hf O Hf Hf O O Hf Hf O O O O Hf O O O O O O O Hf O Hf O Hf O Hf O O Hf O O Hf O O O Hf O Hf O O O O O Hf O O O Hf O O O O Hf Hf O Hf Hf Hf O O O Hf O O O O O Hf Zr Zr Y O O O Zr O O O O Y O O O Y Y O O O O Zr", "tags": "0111010001010011100100100000110011000100101011101110101000011010111101111122111211212222112221121111121221112222222211111211121212211212222112221111111111111111111111", "positions_angstrom": [[2.293, 9.936, 7.081], [5.982, 0.074, 10.604], [5.914, 4.032, 17.164], [3.045, 4.673, 11.134], [10.026, 10.475, 7.286], [5.504, 5.441, 10.535], [7.614, 9.796, 5.977], [3.198, 8.731, 6.487], [0.568, 2.601, 8.554], [3.847, 9.044, 10.936], [9.346, 1.275, 5.189], [5.459, 9.013, 11.034], [1.461, 1.271, 8.562], [9.196, 4.045, 5.321], [7.237, 5.267, 12.489], [6.487, 6.367, 9.652], [4.887, 0.191, 18.235], [6.15, 9.936, 8.133], [1.002, 10.329, 7.981], [9.046, 2.249, 13.923], [3.392, 6.002, 7.363], [3.493, 7.612, 7.64], [10.03, 2.172, 12.576], [0.441, 7.893, 5.686], [5.853, 1.203, 6.171], [0.282, 7.858, 7.328], [1.754, 5.787, 7.429], [6.083, 5.442, 6.628], [6.218, 7.899, 10.146], [3.932, 0.396, 8.957], [0.398, 6.431, 8.138], [9.341, 2.633, 6.11], [9.759, 5.692, 11.829], [3.426, 2.584, 10.25], [2.081, 8.043, 5.414], [0.166, 2.857, 7.012], [4.703, 9.292, 6.005], [2.992, 4.073, 9.611], [6.062, 10.117, 6.516], [10.09, 9.16, 5.105], [3.094, 7.356, 17.433], [6.029, 2.026, 8.632], [3.681, 2.986, 11.903], [9.2, 10.286, 5.881], [0.714, 9.549, 9.379], [1.504, 3.822, 9.05], [10.388, 9.877, 10.805], [9.614, 5.577, 7.543], [9.13, 0.452, 10.849], [8.374, 4.998, 11.362], [9.983, 2.461, 9.682], [6.267, 6.156, 8.071], [3.935, 1.258, 12.13], [4.55, 5.86, 6.162], [1.128, 0.047, 11.591], [10.116, 6.56, 5.175], [7.469, 5.895, 5.855], [5.995, 3.833, 6.632], [8.076, 2.392, 7.09], [5.503, 0.56, 9.093], [5.837, 9.091, 12.6], [9.087, 5.544, 5.966], [9.326, 2.095, 11.11], [3.85, 4.76, 8.333], [9.822, 8.422, 11.264], [1.422, 7.108, 12.12], [7.98, 5.856, 10.021], [0.118, 6.974, 11.258], [6.465, 2.39, 7.114], [8.312, 3.392, 11.112], [0.445, 6.589, 9.699], [5.668, 5.072, 12.126], [8.903, 1.35, 18.876], [8.346, 3.208, 19.12], [4.854, -0.075, 21.664], [8.346, 1.187, 23.242], [3.287, 1.375, 19.79], [1.146, 5.058, 19.585], [2.838, 2.731, 18.345], [6.592, 2.338, 23.671], [7.328, 7.581, 15.526], [8.304, 9.933, 19.025], [10.092, 3.772, 22.14], [6.556, 2.556, 19.905], [4.853, 5.175, 21.658], [10.099, -0.104, 23.617], [1.343, -0.07, 21.659], [4.848, 6.434, 23.24], [9.384, 3.284, 17.332], [5.761, 5.309, 16.135], [10.102, 7.588, 23.67], [8.349, 7.903, 21.856], [4.851, 7.902, 21.851], [1.626, 4.384, 17.679], [9.783, 9.99, 17.272], [4.847, 1.187, 23.243], [7.261, -0.156, 17.215], [4.372, 8.638, 18.276], [6.537, -0.306, 14.707], [5.293, 0.988, 19.998], [4.468, 9.268, 16.201], [1.344, 1.187, 23.241], [9.285, 3.712, 14.567], [1.343, 2.654, 21.85], [1.345, 6.438, 23.236], [10.274, 9.399, 19.778], [1.015, 2.469, 15.785], [2.669, 1.779, 14.823], [6.603, -0.104, 23.614], [4.846, 2.649, 21.848], [3.096, 5.145, 23.602], [10.099, 9.024, 22.143], [8.342, 5.18, 21.659], [3.095, 3.768, 22.137], [8.344, 2.653, 21.852], [1.338, 5.178, 21.656], [6.346, 2.545, 16.742], [2.807, 3.993, 19.982], [7.134, 4.635, 18.135], [10.509, 7.989, 17.801], [5.852, 7.397, 18.169], [3.096, 7.585, 23.668], [10.013, 3.959, 19.978], [5.543, 0.685, 16.374], [8.49, 8.012, 18.222], [6.597, 5.145, 23.616], [6.536, 9.75, 19.986], [6.596, 7.586, 23.673], [2.347, 8.771, 15.808], [6.602, 9.02, 22.145], [8.354, -0.071, 21.661], [1.651, -0.129, 19.521], [7.412, 6.572, 17.242], [6.595, 3.772, 22.142], [3.312, 7.269, 14.771], [10.094, 2.339, 23.67], [3.096, -0.104, 23.61], [8.348, 6.435, 23.244], [3.095, 2.336, 23.668], [2.204, -0.082, 14.694], [1.134, 1.555, 18.451], [1.348, 7.904, 21.846], [10.093, 5.146, 23.612], [3.099, 9.02, 22.143], [10.178, 1.465, 17.018], [2.902, 0.279, 10.673], [3.372, 5.554, 16.499], [3.523, 1.787, 16.636], [4.839, 6.052, 13.08], [3.226, 9.129, 19.978], [10.502, 4.51, 15.997], [1.69, 5.123, 15.093], [0.481, 8.087, 15.836], [7.579, 1.879, 13.268], [0.905, 6.89, 19.136], [5.438, 7.91, 14.495], [2.749, 3.23, 13.227], [4.43, 4.003, 17.83], [9.541, 6.051, 16.96], [8.46, 9.499, 15.589], [2.586, 5.76, 13.19], [9.306, 1.061, 15.031], [1.821, 9.464, 17.73], [5.215, 3.496, 12.216], [4.774, 1.496, 14.525], [5.938, 0.799, 13.121]]}, "run_times": ["melt and quench of 2 cells with the learned potential PET-MAD, 64 runs (166 atoms): 2,063 to 6,118 s each on 4 vCPUs (AMD EPYC, Intel Xeon).", "r²SCAN relaxation, 128 runs (166 atoms): 125 to 1,102 s each on 16 vCPUs (AMD EPYC, Intel Xeon).", "HSE06 single point, 4 runs (166 atoms): 423 to 1,475 s each on 16 vCPUs (AMD EPYC, Intel Xeon)."]}